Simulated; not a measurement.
{"step": "Ru(C2H5)Cp(CO)* → Ru(C2H5)(CO)* + (Cp)*", "abbreviations": {"Cp": "cyclopentadienyl, C5H5"}, "face": "Ru(10-15)", "about": "Part of a network of reactions for the thermal atomic layer deposition of Ru on itself. The slab was cut from the crystal at rev-vdW-DF2's lattice (a = 2.711, c = 4.276 Å), and is 7.2 Å thick, with its lowest 50% of atoms held. It has narrow (0001) terraces, between steps of both close-packed sorts. In rev-vdW-DF2's tests of this slab with Cl, CO and an adatom, a finer k-mesh than the energies' moved an energy of adsorption by up to 0.01 eV (0.6%), a wider cell (where the site was the same) by 0.01 eV (0.6%), and more held layers by 0.13 eV (7.0%), where the percentages are of those energies' mean size.", "method": "Plane-wave PAW DFT in our DFT code. rev-vdW-DF2 made the structures and vibrations, from starts that learned potentials proposed, and r²SCAN+rVV10, optB88-vdW and RPBE are single points on those structures. optB88-vdW is close kin to rev-vdW-DF2, so their agreement shows little, and RPBE has no dispersion, so it binds large fragments too weakly. A star marks what is adsorbed. Each fragment is alone in its cell on a clean face, where a film that grows is crowded and rough. Energies are electronic, with no zero-point energy unless they say so. The slab is Ru100, with its lowest 50 atoms held, in a cell of 1.69 nm² by 25 Å, with a dipole correction. Its k-mesh is 2×2 shifted for structures and 2×2 shifted for energies, which are extrapolated from a Gaussian smearing of 0.2 eV. Each energy had a search for lower electronic states. rev-vdW-DF2's also tested for a magnet, and the other methods have spin only where it found one. Wavenumbers are with the slab held still, so by the reduced mass the stretch of a bond to one of its atoms is too low, by up to about half where that atom is much the lighter. Reactants and products are each at their lowest found, and apart, from runs that aren't among those timed here. Atoms count as bonded within 1.22 times the sum of their covalent radii plus 0.1 Å, and hollows of different stacking aren't told apart.", "search": "The learned potential PET-MAD began 32 scans, and refined the lowest, which it also tried at 24 other places. Another learned potential climbed from 32 copies of the lowest tops. A second search began from a low pose of Ru(C2H5)Cp(CO)* that DFT had relaxed. DFT tried 2 of the lowest paths, and a lower one may exist. Moves between sites and conformers are taken to be faster than the step. One calculator jumped between all these structures, which is the likely cause of any warning on its trajectory's energy.", "known_errors": ["Against 15 barriers of small molecules on Ru, Rh, Ir and NiAl, derived from measurements (three are those of functionals that match molecular beams, one of them RPBE), the mean absolute error was 0.41 eV (46% of the mean size) in rev-vdW-DF2, 0.50 (55%) in r²SCAN+rVV10, 0.35 (39%) in optB88-vdW and 0.16 (18%) in RPBE. On average rev-vdW-DF2 put the 7 from the gas 0.56 eV (77%) too low, the 5 splittings on the surface 0.29 eV (31%) too low and the 3 recombinations 0.28 eV (22%) too high. In rev-vdW-DF2, 29 differences between them of over 0.2 eV (0.87 on average) were 58% off, and 86% had the right sign. So rev-vdW-DF2 missed our pass mark (0.2 eV and 25%, with differences under 50% off and 85% right in sign). RPBE met it. Trends between faces are barely tested. No measured case had a halogen, a precursor or a large ligand, or was on Mo or a silicide.", "In all 26 whole reactions that were checked against tabulated enthalpies (of metal halides, carbonyls and RuO₄), all four methods put the way from the gaseous precursor to the film too far uphill, by a mean 1.6 to 1.9 eV a molecule (47% to 57% of the mean size). Their spread doesn't show this error, and how it's shared among the steps is unknown.", "A random 162 steps were searched again on PET-MAD alone, about three times as hard and from another seed. In rev-vdW-DF2 its top was over 0.1 eV lower (about 14% of a typical barrier) in 24, and that much higher in 11. Only 10 of the lower ones were converged saddles that lead to the products, and those were at most 0.5 eV lower.", "As a test of the program alone, VASP made r²SCAN+rVV10 single points on the same structures for 1099 steps of smaller fragments without spin. Its barriers differed from our DFT code's by a mean 0.004 eV (0.6% of their mean size), and by at most 0.03."], "outcome": "The top is a saddle that was converged on DFT's forces, with a negative curvature along its mode. DFT relaxations from its two sides gave the structures before and after it. Those could stop at 0.05 eV/Å, so either may be a shelf and no true minimum.", "top_above_the_reactants_eV": {"rev-vdW-DF2": 0.46, "r²SCAN+rVV10": 0.53, "optB88-vdW": 0.42, "RPBE": 0.32, "range": "0.21 eV, 49% of their mean size (0.11 eV without RPBE)"}, "reaction_energy_eV": {"rev-vdW-DF2": -0.4, "r²SCAN+rVV10": -0.48, "optB88-vdW": -0.34, "RPBE": -0.48, "range": "0.14 eV, 33% of their mean size (0.14 eV without RPBE)", "signs": "agree"}, "rates": {"about": "By transition-state theory, at kT/h over the highest in free energy of the top and the two sides, with no tunnelling, diffusion or count of equivalent paths. Where two fragments meet, a constant is per site, and is to be multiplied by both coverages. The adsorbate's atoms vibrate harmonically on a rigid slab, with imaginary modes and those under 50 cm⁻¹ raised to that, which understates the entropy of what is loosely bound.", "°C": [200, 300, 400], "forward": {"rev-vdW-DF2_zero_point_change_to_the_top_eV": 0.0, "rev-vdW-DF2_prefactor_over_the_top_at_300_°C_per_s": "7.2e+12", "log10_rate_constant_per_s": {"rev-vdW-DF2": [7.9, 8.8, 9.4], "r²SCAN+rVV10": [7.2, 8.2, 8.9], "optB88-vdW": [8.4, 9.2, 9.7], "RPBE": [9.4, 10.0, 10.4], "range": [2.2, 1.8, 1.5], "range_without_RPBE": [1.2, 1.0, 0.8]}}, "backward": {"rev-vdW-DF2_zero_point_change_to_the_top_eV": -0.01, "rev-vdW-DF2_prefactor_over_the_top_at_300_°C_per_s": "4.9e+12", "log10_rate_constant_per_s": {"rev-vdW-DF2": [3.6, 5.2, 6.3], "r²SCAN+rVV10": [2.0, 3.9, 5.2], "optB88-vdW": [4.6, 6.1, 7.1], "RPBE": [4.2, 5.7, 6.8], "range": [2.6, 2.2, 1.9], "range_without_RPBE": [2.6, 2.2, 1.9]}}}, "in_rev-vdW-DF2": {"apart": {"Ru(C2H5)Cp(CO)*": "Ru to 5 Ru; C to 1 Ru (×7); H to 1 Ru", "Ru(C2H5)(CO)*": "Ru to 5 Ru; C to 2 Ru; H to 1 Ru (×2); C to 1 Ru", "(Cp)*": "C to 1 Ru (×4); C to 2 Ru"}, "along_the_path": {"before": {"eV_against_the_top_on_the_structures_mesh": -0.07, "parting_Ru1–C17_Å": 2.34, "bonded": "Ru to 5 Ru; C to 1 Ru (×7); H to 1 Ru"}, "top": {"eV_against_the_top_on_the_structures_mesh": 0.0, "parting_Ru1–C17_Å": 2.65, "bonded": "Ru to 5 Ru; C to 1 Ru (×6); H to 1 Ru"}, "after": {"eV_against_the_top_on_the_structures_mesh": -0.07, "parting_Ru1–C17_Å": 3.24, "bonded": "Ru to 5 Ru; C to 1 Ru (×7); H to 1 Ru"}}, "at_the_top": {"bonds_to_the_slab_Å": {"Ru1–Ru(s)": [2.53, 2.55, 2.63, 2.67, 2.83], "C2–Ru(s)": [2.35], "H3–Ru(s)": [1.88], "C9–Ru(s)": [2.23], "C11–Ru(s)": [2.19], "C13–Ru(s)": [2.32], "C15–Ru(s)": [2.17], "C19–Ru(s)": [2.11]}, "own_bonds_Å": {"Ru1–C2": 2.15, "C2–H3": 1.18, "C2–C5": 1.53, "C9–C11": 1.44, "C11–C13": 1.46, "C13–C15": 1.43, "C9–C17": 1.47, "C15–C17": 1.45, "Ru1–C19": 1.99, "C19–O20": 1.19}, "bader_charge_e": -0.63, "bader_charges_e": {"Ru1": 0.32, "C2": -0.25, "C5": 0.04, "C9": -0.11, "C11": -0.12, "C13": -0.1, "C15": -0.12, "C17": -0.13, "C19": 0.69, "O20": -1.11}, "work_function_eV": {"clean": 4.87, "with_it": 4.53}, "d_band_centre_of_the_bonded_atoms_when_clean_eV": -1.44, "largest_move_of_a_slab_atom_Å": 0.12, "wavenumbers_cm-1": "58i 47 73 80 86 104 114 143 173 189 190 210 249 266 276 307 351 383 401 428 561 573 598 705 731 737 751 766 828 884 901 919 955 981 987 995 1015 1033 1149 1193 1230 1251 1294 1332 1354 1355 1422 1432 1448 1738 2154 2768 2911 2919 2979 3010 3087 3096 3107 3128", "structure_Å": "Ru1 0.00 0.00 0.83; C2 1.57 -0.53 2.20; H3 2.70 -0.55 1.85; H4 1.41 -1.60 2.41; C5 1.61 0.30 3.48; H6 1.88 1.34 3.27; H7 0.63 0.31 3.98; H8 2.34 -0.10 4.20; C9 -1.50 -3.22 1.90; H10 -0.57 -3.70 2.24; C11 -2.81 -3.81 1.94; H12 -3.05 -4.82 2.28; C13 -3.78 -2.72 1.93; H14 -4.85 -2.85 2.11; C15 -3.08 -1.47 2.02; H16 -3.46 -0.53 2.41; C17 -1.66 -1.76 1.88; H18 -0.91 -1.08 2.34; C19 -0.39 1.82 1.51; O20 -1.05 2.40 2.31; Ru(s) 0.47 0.44 -1.62; Ru(s) -2.19 0.59 -0.87; Ru(s) -0.87 -1.81 -0.87; Ru(s) 1.07 2.33 0.07; Ru(s) 2.43 -0.07 0.06; Ru(s) -2.07 -4.00 -0.11; Ru(s) -3.41 -1.66 -0.10"}}, "notes": ["Whatever has over nine atoms other than H is in a wider cell than the rest. Each energy is taken against its own cell's clean slab."], "doubts": ["Some of these results are doubtful; see the notes after them."], "notes_on_the_results": {"doubts": ["Ru(C2H5)Cp(CO)* has a ring that lies on the slab, and holds its Ru by only one carbon, so it's well on the way to splitting."]}, "run_times": ["a search for a fragment's poses with the learned potential PET-MAD (120 atoms): 1,205 s on 16 vCPUs (Intel Xeon).", "a search for a step's saddles with the learned potential PET-MAD, 2 runs (120 atoms): 1,439 to 2,664 s each on 16 vCPUs (AMD EPYC, Intel Xeon).", "rev-vdW-DF2 search for a saddle and its ends in our DFT code, with the learned potential PET-MAD choosing the steps, 2 runs (120 atoms): 2,064 to 4,157 s each on 16 vCPUs (Intel Xeon).", "rev-vdW-DF2 relaxation of a slab in our DFT code (100 atoms): 60 s on 16 vCPUs (AMD EPYC).", "rev-vdW-DF2 single point on a slab in our DFT code, with a search for lower electronic states, 3 runs (100 to 120 atoms): 44 to 1,400 s each on 16 vCPUs (AMD EPYC, Intel Xeon).", "r²SCAN+rVV10 single point on a slab in our DFT code, with a search for lower electronic states, 2 runs (100 to 120 atoms): 226 to 320 s each on 16 vCPUs (AMD EPYC).", "optB88-vdW single point on a slab in our DFT code, with a search for lower electronic states, 2 runs (100 to 120 atoms): 54 to 117 s each on 16 vCPUs (AMD EPYC, Intel Xeon).", "RPBE single point on a slab in our DFT code, with a search for lower electronic states, 2 runs (100 to 120 atoms): 59 to 83 s each on 16 vCPUs (Intel Xeon).", "searches for saddles and their ends with a learned potential, and not DFT (120 atoms): 37 s on one shared H100.", "rev-vdW-DF2 force constants of an adsorbate by finite differences in our DFT code, 4 runs (120 atoms): 1,057 to 2,764 s each on 16 vCPUs (AMD EPYC, Intel Xeon)."]}